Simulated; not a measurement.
{"formula": "SrCaCu2O4", "space_group": "I4/mmm", "property": "magnetic ground state among collinear orders", "method": {"name": "r²SCAN", "program": "dft", "known_error": "On insulators without a U in our tests, it told rightly whether a magnet has a net moment or is an antiferromagnet in 124 of 135, missed measured ordered moments by 0.4 μB on average, and gave an order to 9 of 22 that really have none. Its competing phases and elements may have used one too. Put on one zero, their energies agreed within 0.13 meV per atom in nine of ten, but about one magnetic run in fifty ended in another state."}, "notes": ["The moments are spins alone, and a site's is that within a sphere whose radius is about 0.4 of its atom's shortest bond."], "caution": "Some of these results are doubtful; see the notes after them.", "values": {"magnetic_order": "antiferromagnetic", "kind_of_order_is_decided_in_this_method": true, "net_moment_μB_per_formula_unit": 0.0, "site_moments_μB": {"Cu": [0.47, -0.47]}, "list_of_orders": [{"order": "the ground state's order (spins opposed in all of the Cu–Cu pairs at 3.31 Å and all at 3.87 Å)", "energy_meV_per_magnetic_atom": -41}, {"order": "spins opposed in none of the Cu–Cu pairs at 3.31 Å and all at 3.87 Å", "energy_meV_per_magnetic_atom": -25}, {"order": "parallel spins (0.1 μB on Cu)", "energy_meV_per_magnetic_atom": -1.3}, {"order": "no moments", "energy_meV_per_magnetic_atom": 0}]}, "structure": {"cell": {"a": 5.484, "c": 6.623}, "sites": [["Sr", "2a", 0, 0, 0], ["Ca", "2b", 0, 0, 0.5], ["Cu", "4d", 0, 0.5, 0.25], ["O", "8f", 0.25, 0.25, 0.25]], "relaxed_in": "r²SCAN", "starting_structure": "a calculated one from the Alexandria database"}, "ground_state": {"method": "r²SCAN", "program": "dft", "energy_above_hull_meV_per_atom": 26}, "notes_on_the_results": {"notes": ["By their coarse meshes of k-points, the list's energies can be several meV off.", "Spins are opposed in all of the Cu–Cu pairs at 3.31 Å and in all at 3.88 Å. The spins form alternating (101) layers, 2.1 Å apart. The pairs that O bridges at over 140° are Cu–O–Cu at 3.88 Å (180°), all opposed.", "This is the lowest state found from ten collinear starts. The list's distances and energies, per Cu, are from rougher runs with fewer k-points, on the structure relaxed from parallel spins. With the two compared states relaxed and with the full k-points, this state lies 36 meV per Cu below the state without moments.", "Without a U, the gap in r²SCAN of a compound with moments on an open d shell can be several times too narrow."]}}